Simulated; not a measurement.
{"formula": "Fe2O3", "space_group": "Cmcm", "property": "electronic permittivity and Born charges", "method": {"name": "HSE06 perturbation theory, with the ions held, on the structure from r²SCAN+U (U = 2.5 eV on Fe), in its magnetic order", "program": "dft", "known_error": "In our tests of HSE06 on 15 magnetic insulators, beside four in which it gave no value or didn't finish, the electronic permittivity was typically 6% from the measured one, and no crystal's mean error was much over 10%, except in two compounds of Eu, whose values were 20 and 51% too high."}, "notes": ["The indices and the reflectance, at normal incidence, hold well below the gap and above the vibrations, and the polarisability is by Clausius and Mossotti's relation. A single permittivity is a mean over directions, and the single index and the reflectance follow from the mean electronic permittivity. The principal indices are listed lowest first, and the birefringence is their spread.", "Tensors have x along a and y in the plane of a and b, and a Born tensor is that of the atom at its site's listed position, with a row for each direction of the field. An element's sites are numbered in the structure's order.", "The structure's stability wasn't tested in HSE06.", "The remaining notes are on the crystal's structure and ground state.", "In our tests on oxides, the gap in r²SCAN with a U missed measured ones by 0.5 eV on average, and was about as often too wide as too narrow.", "r²SCAN+U can choose the wrong magnetic order, or give one to a crystal that really has none."], "values": {"electronic_permittivity": 7.1, "refractive_index": 2.67, "principal_refractive_indices": [2.529, 2.653, 2.806], "birefringence": 0.277, "reflectance_below_the_gap": 0.206, "electronic_polarisability_Å3_per_formula_unit": 7.65, "electronic_permittivity_tensor": [[7.87, 0, 0], [0, 7.04, 0], [0, 0, 6.4]], "born_charges_e": [{"site": "Fe1", "mean": 4.09, "tensor": [[4.38, 0, 0], [0, 4.15, -0.72], [0, -0.17, 3.73]]}, {"site": "Fe2", "mean": 3.94, "tensor": [[4.7, 0, 0], [0, 3.63, 0], [0, 0, 3.49]]}, {"site": "O1", "mean": -2.63, "tensor": [[-2.47, 0, 0], [0, -2.68, 0], [0, 0, -2.74]]}, {"site": "O2", "mean": -2.7, "tensor": [[-3.31, 0, 0], [0, -2.55, 0.4], [0, 0.69, -2.24]]}]}, "measured": ["Measured on Fe2O3 (R-3c): electronic permittivity 7 (single crystal, in the basal plane, infrared reflectivity).", "Measured on Fe2O3 (hematite, R-3c): refractive index 3.08 (at 589 nm, mean over optical directions).", "Measured on Fe2O3 (hematite, R-3c): refractive index 3.22 (at 589 nm).", "Measured on Fe2O3 (haematite, R-3c): size of the birefringence 0.28 (at 589 nm).", "Measured on Fe2O3 (hematite, R-3c): size of the birefringence 0.28 (at 589 nm, approximate)."], "structure": {"cell": {"a": 2.816, "b": 9.438, "c": 7.19}, "sites": [["Fe", "4a", 0, 0, 0], ["Fe", "4c", 0, 0.2461, 0.25], ["O", "4c", 0, 0.8963, 0.25], ["O", "8f", 0, 0.3616, 0.5761]], "relaxed_in": "r²SCAN+U (U = 2.5 eV on Fe)", "starting_structure": "a calculated one from the Materials Project"}, "ground_state": {"method": "r²SCAN+U", "program": "dft", "energy_above_hull_meV_per_atom": 176, "magnetic_order": "ferrimagnetic"}, "notes_on_the_results": {"notes": ["The remaining notes are on the crystal's structure and ground state.", "The crystal lies 176 meV per atom above another structure of this formula, a measured one (COD 2101167) in space group R-3c.", "Its opposed Fe moments are equal, as in an antiferromagnet, and it counts as ferrimagnetic only because no symmetry relates their sites."]}, "run_times": {"this_property": ["HSE06 single point (10 atoms, 81 k-points, spin-polarised): 16 s on 16 vCPUs (AMD EPYC).", "HSE06 DFPT permittivity and Born charges with their ground state (10 atoms, 81 k-points, spin-polarised): 15 min on 16 vCPUs (AMD EPYC).", "Together these used 4.1 vCPU-hours."]}}